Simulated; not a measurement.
{"film": "amorphous InGaZnO₄", "defect": "an oxygen vacancy", "method": "Plane-wave PAW DFT in VASP 6.6.1, with the potentials In_d, Ga_d_GW, Zn, O and H, at 450 eV, in a periodic amorphous cell of about 72 metal atoms, made self-consistent at the one k-point (¼, ¼, ¼). Each run begins with a rough one in PBEsol, which in a charged cell gives a BRMIX warning, as it starts from neutral atoms. Every run is a single point at a structure that r²SCAN relaxed in our DFT code, in a cell that a learned potential had quenched. A defect's structure is a minimum from a search about one site. It needn't be the lowest there, nor its charge the stable one. The cell has one defect for about 100 O, and a uniform background cancels any charge. Its O are matched to the perfect film's by the least movement, which also names any vacant site, and a distance from the defect is from the nearest of that site and its H. r²SCAN and LAK are meta-GGAs, and HSE06 is a screened hybrid. A hyperfine coupling, as ESR or ENDOR sees it, is between the cell's one unpaired electron and a nucleus, with the atoms at rest, scalar relativity and no spin–orbit coupling. It has an isotropic (Fermi contact) part and a dipolar one, and its principal values include both. The core's polarisation is included for O, and left out for the metals. The nuclear g-factors are 5.586 for ¹H, −0.758 for ¹⁷O, 1.231 for ¹¹⁵In, 1.344 for ⁶⁹Ga and 0.350 for ⁶⁷Zn, from PySCF's table. An atom's spin is that within its own sphere, so the atoms' spins add up to less than one, and H's small sphere holds only about 37% of a neutral H atom's. The spread is the share of the atoms over which the spin lies, by the participation ratio of their spins' sizes. The pattern's standard deviation is that in field of all the ESR lines together, resolved splittings included, from the couplings of all the cell's In, Ga and H, taken as those isotopes, over all directions, at a g of 2 and in a much greater field. It isn't one line's width, and where one nucleus gives most of it, ESR may see separate lines. In, Ga and Zn count as bonded to O within 2.65, 2.35 and 2.5 Å, and to H within 2.45, 2.2 and 2.25, and H to O within 1.3.", "film's_making": "The film is modelled by 8 cubic, periodic and stoichiometric cells of 168 atoms, with no surface and no hydrogen of their own. A learned potential cooled each from a melt, at 10 K/ps from 1,900 to 700 K, at no pressure. r²SCAN relaxed the cells to zero pressure, though a cube keeps a shear stress of about 1 GPa, and aged them: it put a vacancy (neutral, and +2) or a proton at each O, or a hydride beside each metal atom, relaxed, undid that and relaxed again, and kept any form that was over 0.04 eV lower with no O–O or metal–metal bond. A wider search can still find lower ones. A sputtered or ALD film isn't made so, and its structure may differ.", "known_errors": "Such a form is almost never the stable one, and many sites have none. Of about 2,100, 99% lay over the mean of the two neighbouring charges in HSE06, and a neutral H atom by 1.7 to 3.2 eV. In eight small radicals in r²SCAN, each element's largest principal values were on average within 3% of those of PySCF with all electrons. In another, whose spin lies in a p orbital of O, r²SCAN's isotropic part there was 50% too large, and HSE06's 4%. At a Zn with spin in its d shell, the core's term that is left out can exceed the isotropic coupling. In six defects' cells in r²SCAN, four k-points moved the largest isotropic coupling by at most 3%, though in three the gap closed, so a larger cell, which wasn't tried, might not hold the electron so. LAK's and HSE06's values are at r²SCAN's structure, and would differ at their own. No second code has repeated a film.", "lab_check": "Against the largest principal values at ten nuclei, of interstitial Zn in ZnSe, H in CaF₂, muonium in MgO and the radicals ZnH, GaO and InO, HSE06's median miss was 5%, with eight within 30%, which passes our bars of 15% and three quarters. r²SCAN's was 5%, and LAK's 6%. But the only Ga and In among them, in GaO and InO, were 46 and 68% too small in HSE06, 30 and 44% in r²SCAN, and 10 and 12% in LAK. We found no measured coupling of a vacancy, or in a film.", "series": "Hyperfine couplings: oxygen vacancies in amorphous InGaZnO₄", "cell": {"name": "cell 7, site 140", "atoms_with_no_defect": "In24 Ga24 Zn24 O96", "side_Å": 12.85, "film's_density_g/cm³": 5.84}, "charge": "+1", "metals_about_the_vacant_site_in_the_perfect_film": "In2Ga", "atoms_within_4_Å_of_the_defect_or_described_below,_by_their_numbers_in_this_cell,_xyz_in_Å": "the vacant site: 0.00 0.00 0.00; In 13: -0.36 1.39 -0.94; Ga 27: 1.72 -0.55 0.53; In 19: -1.39 -1.33 1.31; O 143: 0.86 -1.89 1.49; O 72: -1.09 0.36 -2.60; O 122: -1.98 2.04 0.22; O 150: -1.78 -2.25 -0.52; O 153: 1.22 2.78 0.60; O 102: 2.62 0.64 1.56; O 166: 2.85 -0.96 -0.82; O 76: 1.13 2.30 -1.99; O 139: -1.07 -0.44 3.12; O 158: 0.62 -2.17 -2.85; Ga 33: -3.54 1.03 0.16; Ga 32: 0.04 -0.62 -3.66; O 165: -3.43 -0.42 1.39; O 146: -3.63 0.02 -1.40; Ga 45: 3.10 2.29 0.63; In 1: 4.94 -0.60 -0.58; Ga 29: 1.37 -3.67 1.28", "about_this_form": ["A wider search in r²SCAN has since found a lower form at this site and charge."], "electrons": "one more than O²⁻, OH⁻, H⁻ and H₂ need", "spin's_spread": {"r²SCAN": 0.066, "LAK": 0.066, "HSE06": 0.057}, "atom_with_the_most_spin_in_its_sphere": {"r²SCAN": "Ga 27", "LAK": "Ga 27", "HSE06": "Ga 27"}, "nuclei,_which_are_any_H_and_the_atoms_with_the_most_spin_or_contact_density": [{"nucleus": "⁶⁹Ga of atom 27", "neighbours": "O at 1.81, 1.81 and 1.86 Å; nearest metal Ga at 3.16 Å", "from_the_defect_Å": 1.88, "in_the_perfect_film": "O at 1.82, 1.83, 1.85 and 1.91 Å; nearest metal In at 3.09 Å", "moved_from_there_Å": 0.06, "spin_in_s,_p_and_d": {"r²SCAN": "0.044 0.065 0.013", "LAK": "0.042 0.062 0.013", "HSE06": "0.044 0.067 0.014"}, "isotropic_coupling_MHz": {"r²SCAN": 825, "LAK": 808, "HSE06": 809}, "principal_values_MHz": {"r²SCAN": [777, 778, 919], "LAK": [756, 758, 908], "HSE06": [760, 762, 905]}}, {"nucleus": "¹¹⁵In of atom 13", "neighbours": "O at 2.04, 2.09, 2.09 and 2.60 Å; nearest metal Ga at 3.20 Å", "from_the_defect_Å": 1.72, "in_the_perfect_film": "O at 2.06, 2.06, 2.09 and 2.10 Å; nearest metal Ga at 3.21 Å", "moved_from_there_Å": 0.53, "spin_in_s,_p_and_d": {"r²SCAN": "0.034 0.053 0.012", "LAK": "0.033 0.057 0.011", "HSE06": "0.041 0.055 0.013"}, "isotropic_coupling_MHz": {"r²SCAN": 999, "LAK": 941, "HSE06": 1104}, "principal_values_MHz": {"r²SCAN": [935, 939, 1123], "LAK": [873, 877, 1073], "HSE06": [1034, 1039, 1240]}}, {"nucleus": "¹⁷O of atom 143", "neighbours_(and_how_many_O_each_metal_has)": "Ga at 1.86 Å (3 O), Ga at 1.86 Å (4 O), In at 2.33 Å (5 O), Zn at 2.45 Å (5 O)", "from_the_defect_Å": 2.56, "in_the_perfect_film": "Ga at 1.83 Å (4 O), Ga at 1.91 Å (4 O), Zn at 2.19 Å (5 O), In at 2.45 Å (6 O)", "moved_from_there_Å": 0.25, "spin_in_s,_p_and_d": {"r²SCAN": "0.006 0.045 0.000", "LAK": "0.006 0.048 0.000", "HSE06": "0.006 0.043 0.000"}, "isotropic_coupling_MHz": {"r²SCAN": -55.6, "LAK": -56.5, "HSE06": -56.0}, "principal_values_MHz": {"r²SCAN": [-46.3, -46.5, -73.8], "LAK": [-47.4, -47.6, -74.6], "HSE06": [-46.9, -47.1, -74.1]}}, {"nucleus": "¹⁷O of atom 72", "neighbours_(and_how_many_O_each_metal_has)": "Ga at 1.84 Å (4 O), Zn at 2.00 Å (4 O), In at 2.09 Å (4 O)", "from_the_defect_Å": 2.84, "in_the_perfect_film": "Ga at 1.83 Å (4 O), In at 2.06 Å (4 O), Zn at 2.12 Å (5 O)", "moved_from_there_Å": 0.42, "spin_in_s,_p_and_d": {"r²SCAN": "0.002 0.043 0.000", "LAK": "0.002 0.045 0.000", "HSE06": "0.002 0.041 0.000"}, "isotropic_coupling_MHz": {"r²SCAN": -18.2, "LAK": -20.0, "HSE06": -18.2}, "principal_values_MHz": {"r²SCAN": [-9.4, -9.7, -35.4], "LAK": [-11.4, -11.7, -36.9], "HSE06": [-9.7, -10.0, -34.8]}}, {"nucleus": "⁶⁹Ga of atom 29", "neighbours": "O at 1.82, 1.85, 1.86 and 1.92 Å; nearest metal Zn at 2.86 Å", "from_the_defect_Å": 4.12, "in_the_perfect_film": "O at 1.83, 1.83, 1.86 and 1.93 Å; nearest metal Zn at 2.88 Å", "moved_from_there_Å": 0.08, "spin_in_s,_p_and_d": {"r²SCAN": "0.003 0.004 0.001", "LAK": "0.003 0.004 0.001", "HSE06": "0.003 0.004 0.001"}, "isotropic_coupling_MHz": {"r²SCAN": 63.2, "LAK": 56.6, "HSE06": 59.3}, "principal_values_MHz": {"r²SCAN": [60.3, 60.5, 68.9], "LAK": [53.5, 53.8, 62.6], "HSE06": [56.4, 56.7, 64.9]}}, {"nucleus": "¹¹⁵In of atom 1", "neighbours": "O at 2.10, 2.13, 2.17, 2.20 and 2.28 Å; nearest metal Zn at 3.08 Å", "from_the_defect_Å": 5.01, "in_the_perfect_film": "O at 2.11, 2.16, 2.17, 2.19 and 2.30 Å; nearest metal Zn at 3.09 Å", "moved_from_there_Å": 0.03, "spin_in_s,_p_and_d": {"r²SCAN": "0.002 0.001 0.001", "LAK": "0.002 0.001 0.001", "HSE06": "0.002 0.001 0.001"}, "isotropic_coupling_MHz": {"r²SCAN": 60.2, "LAK": 48.4, "HSE06": 52.8}, "principal_values_MHz": {"r²SCAN": [58.3, 58.4, 64.0], "LAK": [46.2, 46.4, 52.5], "HSE06": [50.8, 50.9, 56.5]}}], "ESR_pattern's_standard_deviation_mT": {"whole": {"r²SCAN": 108.4, "LAK": 102.5, "HSE06": 118.5}, "without_the_nucleus_that_adds_most": {"r²SCAN": 34.0, "LAK": 33.0, "HSE06": 33.3}}, "run_times": ["r²SCAN single point with spin, and hyperfine couplings, in VASP (167 atoms): 1,805 s on 16 vCPUs (Intel Xeon).", "LAK single point with spin, and hyperfine couplings, in VASP (167 atoms): 3,038 s on 16 vCPUs (AMD EPYC).", "HSE06 single point with spin, and hyperfine couplings, in VASP (167 atoms): 2,838 s on 32 vCPUs (Intel Xeon)."]}